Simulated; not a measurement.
{"formula": "La2PdPt4Zn3", "space_group": "P-4m2", "property": "Bader charges", "method": {"name": "r²SCAN, with Bader's analysis of the density", "program": "our DFT code", "known_error": "In our tests on over 100 crystals, our DFT code's and VASP's mean charges of an element differed by 0.01 e in the median, and by about 0.3 e at most, in perchlorates, where our DFT code's match a calculation with all the electrons."}, "notes": ["Sites are numbered by element in the order of the structure's list, and are given only where an element's atoms differ by 0.05 e or more.", "A Bader charge is not an oxidation state: in a salt it's usually smaller, and in an alloy it also counts how the atoms share the space.", "Our own script averages the atoms' charges, and gives any maximum of the density on a bond between two like atoms of a non-metal or metalloid to those atoms.", "Electrons between the atoms, as in an electride, count as an atom's unless the density has a maximum there.", "The values leave out spin–orbit coupling."], "values": {"mean_charges_e": {"La": 1.68, "Pd": -0.34, "Pt": -1.01, "Zn": 0.34}, "charges_of_unlike_sites_e": {"Pt1": -0.81, "Pt2": -0.79, "Pt3": -1.22, "Zn1": 0.38, "Zn2": 0.32}, "mean_basin_volumes_Å3": {"La": 20.8, "Pd": 19.2, "Pt": 22.9, "Zn": 13.1}}, "structure": {"cell": {"a": 4.109, "c": 11.36}, "sites": [["La", "2g", 0, 0.5, 0.2482], ["Pd", "1a", 0, 0, 0], ["Pt", "1c", 0.5, 0.5, 0.5], ["Pt", "1d", 0, 0, 0.5], ["Pt", "2g", 0, 0.5, 0.8464], ["Zn", "1b", 0.5, 0.5, 0], ["Zn", "2g", 0, 0.5, 0.6279]], "relaxed_in": "r²SCAN", "starting_structure": "a calculated one from the Alexandria database"}, "ground_state": {"method": "r²SCAN", "program": "our DFT code", "energy_above_hull_meV_per_atom": 76, "magnetic_order": "none"}, "run_times": {"this_property": ["Our DFT code, r²SCAN single point with Bader charges (10 atoms, 432 k-points): 52 s on 4 vCPUs (Intel Xeon)."]}}